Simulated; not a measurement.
{"formula": "HfTi3Mn2", "space_group": "P4/mmm", "property": "Bader charges", "method": {"name": "r²SCAN, with Bader's analysis of the density", "program": "our DFT code", "known_error": "In our tests on over 100 crystals, our DFT code's and VASP's mean charges of an element differed by 0.01 e in the median, and by about 0.3 e at most, in perchlorates, where our DFT code's match a calculation with all the electrons."}, "notes": ["Sites are numbered by element in the order of the structure's list, and are given only where an element's atoms differ by 0.05 e or more.", "A Bader charge is not an oxidation state: in a salt it's usually smaller, and in an alloy it also counts how the atoms share the space.", "Our own script averages the atoms' charges, and gives any maximum of the density on a bond between two like atoms of a non-metal or metalloid to those atoms.", "Electrons between the atoms, as in an electride, count as an atom's unless the density has a maximum there.", "The values leave out spin–orbit coupling.", "The remaining notes are on the crystal's structure and ground state.", "r²SCAN can give a metal moments that are too large, or that the real one lacks, and can choose the wrong order."], "structure": {"cell": {"a": 3.124, "c": 10.049}, "sites": [["Hf", "1a", 0, 0, 0], ["Ti", "1d", 0.5, 0.5, 0.5], ["Ti", "2h", 0.5, 0.5, 0.2017], ["Mn", "2g", 0, 0, 0.3527]], "relaxed_in": "r²SCAN", "starting_structure": "a calculated one from the Alexandria database"}, "values": {"mean_charges_e": {"Hf": -0.31, "Ti": 0.84, "Mn": -1.1}, "charges_of_unlike_sites_e": {"Ti1": 1.03, "Ti2": 0.74}, "mean_basin_volumes_Å3": {"Hf": 23.1, "Ti": 12.6, "Mn": 18.5}}, "ground_state": {"method": "r²SCAN", "program": "our DFT code", "energy_above_hull_meV_per_atom": 71, "magnetic_order": "ferrimagnetic"}, "run_times": {"this_property": ["Our DFT code, r²SCAN single point with Bader charges (6 atoms, 864 k-points, spin-polarised): 57 s on 4 vCPUs (AMD EPYC)."]}}